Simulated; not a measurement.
{"formula": "Si3N4", "space_group": "P31c", "property": "point defect", "of": {"defect": "Nb on Si's site", "site": ["Si", "6c", 0.082, 0.5125, 0]}, "method": {"name": "DD-RSH-CAM supercell at one k-point, with the atoms relaxed from where r²SCAN left them after a search in PBEsol, and corrected for its size, with r²SCAN's changes of energy in a larger supercell of 168 atoms", "program": "VASP 6.6.1, with our DFT code for the band gap and the permittivities, and pydefect 0.10.1 for the correction", "known_error": "Seventeen donors' levels were 0.19 eV from measured ones on average, but the six deeper than 0.1 eV were 0.4 off and the worst 1.7; those tests had no larger supercell and no relaxation in the hybrid. This method failed a later check on impurities of many sorts, though it would have passed without the cases in Ge. It missed 6 of 24 measured levels, and we allowed at most a fifth. With each missed one put at a band edge, it was off by 19% of the gap on average, and a guess of mid-gap by 28%. That leaves out 82 more, which it hadn't settled or hadn't been run for. Of the 17 in hosts other than Ge it missed 3, and was off by 14%, against that guess's 25%."}, "notes": ["Where Nb has a partly filled d or f shell, its levels are less sure, since its starting structures and spins come from semilocal functionals, and a hybrid too can misplace such a shell.", "Each charge's spin was chosen at a k-point that splits degenerate levels, and in PBEsol unless another came close there, so a higher one may be the true one. Only the nearest neighbours are listed, so longer bonds may be left out. An element's sites are numbered in the order in which the structure lists them.", "The remaining notes are on the crystal's structure and ground state.", "The gap in r²SCAN is typically 20 to 30% too narrow, by our tests."], "caution": "Some of these results are doubtful; see the notes after them.", "structure": {"cell": {"a": 7.752, "c": 5.62}, "sites": [["Si", "6c", 0.082, 0.5125, 0], ["Si", "6c", 0.0863, 0.8329, 0.2921], ["N", "2a", 0, 0, 0.2927], ["N", "2b", "1/3", "2/3", 0.9444], ["N", "6c", 0.0034, 0.6852, 0.0386], ["N", "6c", 0.0455, 0.3902, 0.2727]], "relaxed_in": "r²SCAN", "starting_structure": "a calculated one from the Materials Project"}, "values": {"host_band_gap_eV": 7.29, "stable_charges": [1, 0, -1, -3], "transition_levels": [{"charges": "+1/0", "above_valence_band_eV": 3.29, "below_conduction_band_eV": 4.01}, {"charges": "0/-1", "above_valence_band_eV": 4.48, "below_conduction_band_eV": 2.81}, {"charges": "-1/-3", "above_valence_band_eV": 6.39, "below_conduction_band_eV": 0.9}], "capture_of_a_carrier": {"charge_before": 1, "captures": "electron", "zero_phonon_line_eV": 4.01, "relaxation_energy_eV": 0.71, "mean_phonon_energy_meV": 116, "huang_rhys_factor": 6.1, "classical_barrier_to_nonradiative_capture_eV": 3.81, "emission_peak_if_radiative_eV": 3.3, "emission_width_at_300_K_eV": 0.69}}, "ground_state": {"method": "r²SCAN", "program": "our DFT code", "energy_above_hull_meV_per_atom": 0, "magnetic_order": "none"}, "notes_on_the_results": {"notes": ["Charges from +1 to −3 were calculated, in a supercell of 84 atoms whose images lie 9.6 Å apart. There, at one mean-value k-point, away from Γ, VASP relaxed 58 defect structures with PBEsol, and then, with r²SCAN, the best at each charge that the defect held. A relaxation stops, often at its first step in the second functional, once it is predicted to gain under 4 meV more in the first or 8 meV in the second, and that gain is counted. One that runs out of steps may have up to 50 meV left. The size correction (after Kumagai and Oba) uses a static permittivity of 7.6 to 7.8 by axis. Each of two sites of Si had its own search through the charges. The numbers here are for the site Si1, on which the defect costs least in r²SCAN, to within 0.05 eV, at a charge of 0.", "VASP then relaxed the perfect cell and five of the defect's structures in DD-RSH-CAM, on the same lattice. The perfect cell's atoms moved by up to 0.02 Å, which gained 0.03 eV, and the defect's structures were given the same moves beforehand. The valence-band top is the perfect cell's highest level, moved by r²SCAN's step from its k-point to the true top. The gap of 7.29 eV is DD-RSH-CAM's by our DFT code on r²SCAN's structure, plus the 0.02 eV by which relaxing widened it at the cell's k-point. DD-RSH-CAM's share of exact exchange falls from 100% at short range to 25% at long range, which is the inverse of the crystal's electronic permittivity, and is half way between at 0.3 Å.", "With r²SCAN, VASP also relaxed the states that are stable or nearly so in a larger supercell, of 168 atoms whose images lie 13.4 Å apart, and corrected them likewise. That changed their energies by −0.01 eV at +1, −0.03 eV at 0, −0.06 eV at −1, +0.09 eV at −2 and +0.03 eV at −3. DD-RSH-CAM wasn't run in that cell, and its energies at those charges are given the same changes.", "As the Fermi level rises through the gap, the defect's charge goes from +1 to 0, then −1, then −3. (+1/0) lies 3.29 eV above the valence-band top and 4.01 eV below the conduction-band bottom. (0/−1) lies 4.48 eV above the valence-band top and 2.81 eV below the conduction-band bottom. (−1/−3) lies 6.39 eV above the valence-band top and 0.90 eV below the conduction-band bottom. It takes more than one electron at once (negative U), and there the charge −2 lies 0.44 eV higher.", "Counting from the valence-band top, the study from r²SCAN's energies, in HSE06's gap of 6.1 eV, has (+1/0) at 2.98 eV; (0/−1) at 4.03 eV; (−1/−3) at 5.54 eV. That puts (+1/0) 3.16 eV, (0/−1) 2.11 eV and (−1/−3) 0.59 eV below HSE06's conduction-band bottom.", "At a charge of +1, it has 4 N at 1.93 Å, where Si had 4 N at 1.74 Å. At a charge of 0, with one unpaired electron and 89% of the atoms' spin on one Nb, it has 4 N at 1.95 to 2.01 Å, where Si had 4 N at 1.74 Å. At a charge of −1, with two unpaired electrons and 92% of the atoms' spin on one Nb, it has 4 N at 2.00 to 2.13 Å, where Si had 4 N at 1.74 Å, and lies 0.3 Å off the site. At a charge of −3, it has 4 N at 2.01 to 2.24 Å, where Si had 4 N at 1.74 Å, and lies 0.4 Å off the site, and one N atom has moved 1.1 Å away from the defect's site.", "The defect's own relaxation in DD-RSH-CAM gained 0.04 eV at +1, 0.04 eV at 0, 0.01 eV at −1, 0.02 eV at −2 and 0.05 eV at −3.", "At a charge of +1 the defect can capture an electron from the conduction-band bottom, which frees 4.01 eV. The atoms then move, by 1.0 amu^½ Å in mass-weighted distance, and give 0.71 eV to phonons, so the emission peaks at 3.30 eV. Of that relaxation, 0.24 eV is the correction for the cell's size, mostly for the ions' polarisation beyond it. The motion and its forces are only those within the cell. By the forces that set off that motion, the phonons' mean energy is 116 meV, and so the Huang–Rhys factor is 6.1. That makes the band 0.68 eV wide at half its height in the cold, and 0.69 eV at 300 K. The two states' parabolas cross 3.8 eV up, which is the classical barrier to capture without light. Any error in DD-RSH-CAM's gap passes into these energies. Stiff modes rule the phonons' mean energy, so the Huang–Rhys factor is a lower bound. This isn't the light of a transition within Nb's own d or f shells, which wasn't calculated. This hybrid's light wasn't checked against measurement.", "The levels on the other site are only for information, and are from r²SCAN's energies in the first supercell, counted from HSE06's valence-band top. On Si2 it costs 0.50 eV more in mid-gap, and has (+1/0) at 3.10 eV; (0/−1) at 4.17 eV; (−1/−2) at 5.38 eV; (−2/−3) at 5.50 eV.", "Another form of this crystal is 3 meV per atom lower, so this one may be unstable to a distortion that this supercell can't hold.", "The functionals r²SCAN, HSE06 and DD-RSH-CAM agree that this defect can turn positive (a donor level) or negative (an acceptor level), and that it is stable at a charge of +1, 0, −1 and −3. A level counts here however deep it is, and needn't dope the crystal. Of the levels that can be compared, (0/−1) differs most: r²SCAN, HSE06 and DD-RSH-CAM put it 66%, 64% and 61% of the way up their gaps, and differ by 5% of the gap. These results aren't independent: each hybrid starts from r²SCAN's structures and spins and tries no other charge, and r²SCAN takes HSE06's band edges.", "Across a series of dopants on Si's site in this crystal, r²SCAN, HSE06 and DD-RSH-CAM mostly agree on the trend of the levels that all three give as values. Among 11 dopants, 38 pairs of those levels have the same charges and lie at least 5% of the gap apart in some functional, and all three put 37 of these pairs in the same order. That leaves out any level that one of them doesn't settle, on which they may agree less. On whether a dopant can turn positive, negative, both or neither anywhere in the gap, they agree for 6 of the 7 whose stable charges all three give."]}, "run_times": {"this_property": ["Our DFT code, r²SCAN DFPT permittivity and Born charges with their ground state (28 atoms, 36 k-points, further k-points of its own for the field's response): 18 s on 16 vCPUs (AMD EPYC).", "Our DFT code, RPA@r²SCAN dielectric matrix at one q-point with its ground state (28 atoms, 2 k-points, 1,220 empty bands, 150 eV screening cutoff): 26 s on 16 vCPUs (AMD EPYC).", "Our DFT code, DD-RSH-CAM single point (28 atoms, 24 k-points): 44 s on 16 vCPUs (AMD EPYC).", "Our DFT code, DD-RSH-CAM's screened stand-in single point with band energies (28 atoms, 24 k-points, bands at 1 k-point): 56 s on 16 vCPUs (AMD EPYC).", "Our DFT code, r²SCAN single point (28 atoms, 36 k-points): 8 s on 4 vCPUs (AMD EPYC).", "Our DFT code, HSE06 single point with band energies (28 atoms, 24 k-points, bands at 1 k-point): 51 s on 16 vCPUs (AMD EPYC).", "Our DFT code, r²SCAN single point with band energies (28 atoms, 80 k-points, bands at 4 k-points): 10 s on 4 vCPUs (AMD EPYC).", "Our DFT code, r²SCAN DFPT Γ-point phonons, permittivity and Born charges with their ground state (28 atoms, 36 k-points, further k-points of its own for the field's response): 52 s on 16 vCPUs (AMD EPYC).", "pydefect, finite-size charge corrections, 70 runs: 2 to 4 s each on 4 vCPUs, summing to 2.5 min.", "Its runs, timed or not, include those on the perfect crystal, and the semilocal search for the defect's structures."]}}